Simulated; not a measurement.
{"formula": "Sr2V2O4(SeO3)3", "space_group": "P2_1/c", "property": "effective masses", "method": {"name": "r²SCAN without spin–orbit coupling or phonons, as the bare bands' conductivity masses, averaged over each edge's carriers at 300 K", "program": "The DFT code and BoltzTraP2 26.3.1"}, "notes": ["A carrier's mass is the harmonic mean over directions.", "The distance to the next band is the least at one k-point, among the states within 0.1 eV of the edge.", "A density-of-states mass gives the effective density of states at 300 K, and can lie under the conductivity mass where a band isn't parabolic.", "Values are capped at 50 mₑ. A heavier mass is only rough, and the interpolation's noise can make it far too light.", "Coordinates of k are in the reciprocal axes of the conventional cell.", "The remaining notes are on the crystal's structure and ground state.", "In our tests on thirteen oxides of pentavalent V, the gap in r²SCAN was from 13% narrower than the measured one to 30% wider, and more often wider."], "caution": "Some of these results are doubtful; see the notes after them.", "structure": {"cell": {"a": 14.836, "b": 9.741, "c": 8.42, "beta": 96.82}, "sites": [["Sr", "4e", 0.0409, 0.183, 0.1443], ["Sr", "4e", 0.3522, 0.2198, 0.5934], ["V", "4e", 0.1349, 0.5061, 0.0415], ["V", "4e", 0.4167, 0.5552, 0.4032], ["Se", "4e", 0.1463, 0.6757, 0.7096], ["Se", "4e", 0.2121, 0.0399, 0.9049], ["Se", "4e", 0.4189, 0.5442, 0.7984], ["O", "4e", 0.0624, 0.5903, 0.5996], ["O", "4e", 0.0684, 0.1087, 0.44], ["O", "4e", 0.1087, 0.6607, 0.8965], ["O", "4e", 0.1118, 0.656, 0.1958], ["O", "4e", 0.1374, 0.0992, 0.7404], ["O", "4e", 0.192, 0.1539, 0.0445], ["O", "4e", 0.2379, 0.0195, 0.5061], ["O", "4e", 0.3124, 0.1045, 0.8541], ["O", "4e", 0.3515, 0.6666, 0.3081], ["O", "4e", 0.3654, 0.5587, 0.6056], ["O", "4e", 0.3982, 0.1201, 0.3348], ["O", "4e", 0.4658, 0.0438, 0.7272], ["O", "4e", 0.485, 0.132, 0.0335]], "relaxed_in": "r²SCAN", "starting_structure": "a measured one from the Crystallography Open Database"}, "values": {"electron_mass_mₑ": 16, "electron_masses_by_direction_mₑ": {"along c": 9.6, "along b": 12, "normal to the bc plane": "over 50"}, "electron_density_of_states_mass_mₑ": 9.8, "effective_density_of_conduction_states_at_300_K_per_cm3": 7.7e+20, "conduction_bottom_at": "zone-boundary point k = (0.5, 0, 0)", "distance_to_the_next_conduction_band_eV": 0.0, "hole_mass_mₑ": 26, "hole_masses_by_direction_mₑ": {"along c": 13, "along b": 28, "normal to the bc plane": "over 50"}, "hole_density_of_states_mass_mₑ": 14, "effective_density_of_valence_states_at_300_K_per_cm3": 1.4e+21, "valence_top_at": "near k = (0, 0, 0.33)", "distance_to_the_next_valence_band_eV": 0.0}, "ground_state": {"method": "r²SCAN", "program": "dft", "energy_above_hull_meV_per_atom": 0, "magnetic_order": "none"}, "notes_on_the_results": {"notes": ["Electrons, whose edge lies at the zone-boundary point k = (0.5, 0, 0): 9.64 mₑ along c, 11.8 along b and 660 normal to the bc plane, with a harmonic mean of 15.8. Their density-of-states mass, with all bands and valleys, is 9.78 mₑ. At the edge's own wavevector, the next band lies 0.01 eV higher. Among the states within 0.1 eV of the edge, that vertical distance falls to zero.", "Holes, whose edge lies at a point near k = (0, 0, 0.33): 13.0 mₑ along c, 27.7 along b and over 1400 normal to the bc plane, with a harmonic mean of 26.3. Their density-of-states mass, with all bands and valleys, is 14.3 mₑ. At the edge's own wavevector, the next band lies 0.03 eV lower. Among the states within 0.1 eV of the edge, that vertical distance falls to zero."], "on_the_method": {"known_error": "We have no test on bands as narrow as its electrons' and holes', whose masses depend strongly on the functional, and whose real carriers often hop as small polarons."}}, "run_times": {"this_property": ["r²SCAN single point with band energies, 6 runs (80 atoms, 12 k-points): from 17 s (bands at 1 k-point) to 8.4 min (bands at 320 k-points) on 16 vCPUs, summing to 21 min.", "BoltzTraP2, band interpolation and Boltzmann transport (80 atoms, 21 bands, 211 irreducible k-points): 3 s on 4 vCPUs (AMD EPYC).", "Together these used 5.7 vCPU-hours."]}}